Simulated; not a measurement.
{"material": "amorphous Nb₀.₇Ta₀.₃O₂.₅ on monolayer WS₂", "family": "amorphous insulators on monolayer channels", "design": {"channel": "WS2", "host": "Nb", "guest": "Ta", "share": 0.3, "nitrogen": 0}, "what": "one periodic stack of amorphous Nb₀.₇Ta₀.₃O₂.₅ and monolayer WS₂, with two interfaces", "formula": "Nb21Ta9W12H8O79S24", "method": "A stack is periodic, with one perfect trigonal prismatic sheet of 12 formula units between the two faces of a film of the insulator. The film was melted and quenched alone by the learned potential PET-MAD, with every mass set to 25 u, and four hydrogens on each face, which extra anions balance (two H₂O in an oxide). Restraints kept it within 21 Å, the anions apart, and each hydrogen on an anion near its face. That potential, with D3's dispersion, laid the sheet on the film and set the stack's height. Then r²SCAN+rVV10 relaxed its atoms for up to about eight steps at Γ, and r²SCAN at one other k-point lined up the sheet and the film's middle by the potentials at their atoms. The insulator's edges are medians over 6 cells of the glass alone, which PET-MAD quenched and r²SCAN relaxed. They are from PBE0 with 1/ε∞ of exact exchange, in one snapshot of PET-MAD's zero-point and 300 K vibrations. The sheet is cut from the 2H crystal, as r²SCAN+rVV10 relaxes that. Its edges are the free sheet's in HSE06, each moved as spin–orbit coupling moves r²SCAN's. The code is our DFT code, but for the crystal, the spin–orbit shifts and the glass's ε∞, which are VASP's.", "check_against_measurements": {"summary": "This method failed its check, against 20 barriers for holes by photoemission on MoS₂ and WS₂ of one or more layers. A change of insulator was 1.31 eV off (root mean square), where 0.5 was allowed and predicting no change gives 1.28. The values were 1.0 eV off, and the worst, one each of TiO₂ and ZnO, 2.5 eV. Three changes of channel on silica were 0.95 eV off, against 0.57. Six conduction edges by internal photoemission were from 0.4 eV too low to 1.4 eV too high. These figures are from before hydrogen was tethered to the anions in the melt. The channel's gap, which the barrier for electrons subtracts, is unchecked, as are the density, the permittivity and the bonds.", "properties": {}}, "caveats": ["The barriers rest on the dipoles of the film's faces, which the potential and the assumed amount of hydrogen set, and the standard errors leave that out. The potential feels no long-range field, and nothing keeps a film unpolarised. So a stack's barriers are for the film's middle, between faces whose own can differ by 2 eV. An insulator that is grown on a sheet may meet it quite differently, and its screening of the sheet's gap isn't included.", "A stack has a gap if r²SCAN gives it over 0.3 eV at its one k-point. The others are averaged in, and the mean is unsound if they are the majority.", "By our own rule, a cell is partly crystallised if its cations' strongest Bragg peak is over half a perfect crystal's. Glassy ones have 0.15 to 0.4 of it, and some lie between.", "The hybrid's gaps of these glasses can miss those of real films by about 2 eV either way. Silica's is 9.9 eV against a measured 8.9 (Afanas'ev and Stesmans, 2000).", "The quick quench leaves defects in some films, such as molecules of water, or silicon with under four anions."], "this_stack": {"electron_barrier_ev": -0.204, "hole_barrier_ev": 3.36, "r2scan_gap_at_one_k_point_ev": 1.213}, "mean_of_all_stacks": {"electron_barrier_ev": 0.046, "hole_barrier_ev": 3.114, "percent_with_a_gap": 100.0}, "partly_crystallised": false, "strongest_bragg_peak_of_the_cations": 0.387, "closest_pair_across_without_hydrogen": {"atoms": "S–O", "angstrom": 2.9}, "hydrogens_on_no_anion": 0, "oxygens_with_two_or_more_hydrogens": 1, "quench_ps": 14.7, "structure_from_learned_potential": {"lattice_angstrom": [[10.97, 0.0, 0.0], [-5.485, 9.5, 0.0], [0.0, 0.0, 26.454]], "sites_fractional": [["W", 0.1886, 0.6666, 0.0546], ["S", 0.8551, 0.3338, 0.9953], ["S", 0.8555, 0.3326, 0.1132], ["W", 0.3553, 0.0001, 0.0547], ["S", 0.0218, 0.6665, 0.9958], ["S", 0.0218, 0.6664, 0.1138], ["W", 0.1892, 0.167, 0.0542], ["S", 0.8569, 0.8328, 0.996], ["S", 0.855, 0.8335, 0.1132], ["W", 0.3555, 0.5002, 0.0544], ["S", 0.0218, 0.1662, 0.9951], ["S", 0.0222, 0.1669, 0.1122], ["W", 0.5221, 0.8333, 0.054], ["S", 0.1889, 0.5006, 0.9953], ["S", 0.1879, 0.4993, 0.113], ["W", 0.5215, 0.3333, 0.0547], ["S", 0.1887, 0.9996, 0.9956], ["S", 0.1887, 0.001, 0.1136], ["W", 0.6886, 0.6664, 0.0542], ["S", 0.3559, 0.3339, 0.9952], ["S", 0.3546, 0.3337, 0.1136], ["W", 0.8549, 0.9996, 0.0541], ["S", 0.5224, 0.6667, 0.9951], ["S", 0.5227, 0.6675, 0.1131], ["W", 0.6884, 0.1666, 0.0541], ["S", 0.3547, 0.8333, 0.9956], ["S", 0.3559, 0.8334, 0.1135], ["W", 0.855, 0.4998, 0.0546], ["S", 0.5214, 0.1668, 0.9956], ["S", 0.5227, 0.1669, 0.1134], ["W", 0.0226, 0.8332, 0.0548], ["S", 0.6882, 0.4993, 0.9956], ["S", 0.6882, 0.5004, 0.1136], ["W", 0.0219, 0.3334, 0.054], ["S", 0.6884, 0.0001, 0.9951], ["S", 0.6882, 0.0002, 0.1127], ["O", 0.0881, 0.8619, 0.5069], ["Ta", 0.3644, 0.5417, 0.7073], ["Ta", 0.3545, 0.3343, 0.6083], ["Nb", 0.3611, 0.2353, 0.4031], ["O", 0.4335, 0.5491, 0.7785], ["Ta", 0.3249, 0.6959, 0.3687], ["O", 0.1845, 0.7184, 0.3428], ["O", 0.0048, 0.1479, 0.3955], ["O", 0.5019, 0.3512, 0.4471], ["Nb", 0.6637, 0.2749, 0.3456], ["O", 0.0412, 0.3255, 0.4555], ["O", 0.7826, 0.6155, 0.4639], ["O", 0.8112, 0.1311, 0.6232], ["Nb", 0.6686, 0.1316, 0.6652], ["O", 0.7167, 0.5106, 0.7531], ["O", 0.3128, 0.9609, 0.7811], ["O", 0.1473, 0.1104, 0.2304], ["O", 0.5246, 0.1808, 0.7116], ["O", 0.5061, 0.8322, 0.3447], ["Ta", 0.2231, 0.4487, 0.2575], ["Ta", 0.4087, 0.4048, 0.8195], ["O", 0.3239, 0.6369, 0.6598], ["Nb", 0.2997, 0.1721, 0.2712], ["O", 0.9086, 0.8743, 0.7085], ["O", 0.3531, 0.6037, 0.2191], ["O", 0.0861, 0.2911, 0.3094], ["O", 0.5871, 0.8777, 0.244], ["Ta", 0.4777, 0.1117, 0.5513], ["O", 0.8751, 0.7861, 0.3774], ["O", 0.8167, 0.0988, 0.2891], ["Nb", 0.702, 0.7023, 0.8609], ["Nb", 0.971, 0.1183, 0.2468], ["O", 0.7223, 0.384, 0.4032], ["O", 0.9086, 0.6282, 0.5709], ["O", 0.3266, 0.4627, 0.5761], ["O", 0.4577, 0.2801, 0.7874], ["O", 0.3479, 0.9481, 0.52], ["Nb", 0.0826, 0.2542, 0.7595], ["Nb", 0.6736, 0.3237, 0.7555], ["O", 0.3373, 0.3609, 0.266], ["O", 0.5749, 0.6578, 0.6991], ["O", 0.0007, 0.4465, 0.3713], ["Nb", 0.929, 0.7867, 0.4423], ["O", 0.2158, 0.3041, 0.8223], ["O", 0.0826, 0.3065, 0.215], ["O", 0.8021, 0.4085, 0.3009], ["O", 0.0864, 0.5277, 0.2615], ["O", 0.1575, 0.113, 0.749], ["O", 0.5261, 0.5084, 0.8724], ["O", 0.6465, 0.4595, 0.5399], ["Nb", 0.0521, 0.8987, 0.3322], ["O", 0.9318, 0.2113, 0.793], ["Nb", 0.0623, 0.5146, 0.4645], ["O", 0.38, 0.2071, 0.5651], ["O", 0.4409, 0.7524, 0.5633], ["O", 0.3511, 0.8128, 0.4306], ["O", 0.1567, 0.1786, 0.6201], ["O", 0.5636, 0.1157, 0.2855], ["O", 0.2884, 0.543, 0.3248], ["O", 0.2124, 0.9413, 0.2814], ["O", 0.7896, 0.2983, 0.7135], ["Nb", 0.2804, 0.6309, 0.5855], ["O", 0.8004, 0.6205, 0.6632], ["Nb", 0.111, 0.3435, 0.3776], ["Nb", 0.2529, 0.8946, 0.4536], ["O", 0.1174, 0.9112, 0.4067], ["Nb", 0.0027, 0.2289, 0.6068], ["O", 0.8256, 0.6664, 0.8848], ["Ta", 0.0694, 0.0253, 0.678], ["O", 0.1796, 0.4478, 0.7408], ["O", 0.8578, 0.0125, 0.1995], ["O", 0.1641, 0.5776, 0.5226], ["O", 0.5413, 0.4264, 0.631], ["O", 0.4842, 0.271, 0.3443], ["O", 0.2202, 0.1066, 0.3401], ["Nb", 0.6926, 0.4124, 0.4755], ["O", 0.0625, 0.6832, 0.4431], ["O", 0.9611, 0.9683, 0.2974], ["O", 0.7517, 0.8772, 0.8943], ["O", 0.875, 0.4309, 0.487], ["O", 0.7452, 0.7391, 0.7915], ["O", 0.9737, 0.7118, 0.3015], ["O", 0.5183, 0.765, 0.8501], ["Ta", 0.9944, 0.5528, 0.3136], ["Nb", 0.6267, 0.9965, 0.3039], ["O", 0.2873, 0.3532, 0.3896], ["O", 0.2408, 0.0179, 0.6799], ["Nb", 0.3334, 0.0957, 0.7434], ["O", 0.9968, 0.1779, 0.5388], ["Ta", 0.7483, 0.6883, 0.7205], ["O", 0.2022, 0.1648, 0.4643], ["O", 0.0088, 0.1665, 0.6906], ["O", 0.2293, 0.546, 0.4187], ["O", 0.3733, 0.0706, 0.4267], ["O", 0.3289, 0.3724, 0.6813], ["O", 0.9032, 0.9349, 0.4697], ["O", 0.6251, 0.9879, 0.7024], ["O", 0.1965, 0.7543, 0.6004], ["O", 0.4313, 0.177, 0.2248], ["Nb", 0.0669, 0.7976, 0.5745], ["O", 0.6168, 0.2144, 0.5057], ["Nb", 0.0271, 0.1363, 0.4682], ["O", 0.7237, 0.2726, 0.8158], ["O", 0.6805, 0.1255, 0.3676], ["O", 0.0224, 0.9065, 0.6169], ["O", 0.7367, 0.3364, 0.618], ["O", 0.0734, 0.4118, 0.6116], ["Nb", 0.7298, 0.4901, 0.6057], ["O", 0.5233, 0.0617, 0.6124], ["H", 0.435, 0.6964, 0.2258], ["H", 0.1923, 0.8762, 0.254], ["H", 0.663, 0.906, 0.2194], ["H", 0.5001, 0.1523, 0.2384], ["H", 0.4729, 0.7602, 0.8185], ["H", 0.834, 0.9225, 0.9155], ["H", 0.796, 0.2436, 0.8149], ["H", 0.5639, 0.8621, 0.8609]]}, "structure_after_r2scan": {"lattice_angstrom": [[10.97, 0.0, 0.0], [-5.485, 9.5, 0.0], [0.0, 0.0, 26.454]], "sites_fractional": [["W", 0.2043, 0.6621, 0.0513], ["S", 0.8709, 0.3296, 0.992], ["S", 0.8716, 0.3287, 0.1108], ["W", 0.3712, 0.9957, 0.0515], ["S", 0.0376, 0.6623, 0.9923], ["S", 0.0382, 0.6621, 0.1111], ["W", 0.2044, 0.1621, 0.0513], ["S", 0.8725, 0.8288, 0.993], ["S", 0.8712, 0.8294, 0.111], ["W", 0.3708, 0.4954, 0.0512], ["S", 0.0375, 0.1617, 0.9917], ["S", 0.0381, 0.1626, 0.11], ["W", 0.5373, 0.8288, 0.0511], ["S", 0.2045, 0.4958, 0.9917], ["S", 0.2038, 0.495, 0.1104], ["W", 0.5374, 0.329, 0.0517], ["S", 0.2044, 0.9952, 0.9922], ["S", 0.2051, 0.9962, 0.1111], ["W", 0.7045, 0.662, 0.0516], ["S", 0.371, 0.3286, 0.992], ["S", 0.3702, 0.329, 0.1109], ["W", 0.8708, 0.9958, 0.0515], ["S", 0.5382, 0.6621, 0.9919], ["S", 0.5375, 0.6624, 0.1106], ["W", 0.7042, 0.1629, 0.0513], ["S", 0.3707, 0.829, 0.9919], ["S", 0.3711, 0.8287, 0.1108], ["W", 0.8711, 0.4957, 0.0517], ["S", 0.5374, 0.1628, 0.9921], ["S", 0.5379, 0.1623, 0.1108], ["W", 0.0385, 0.829, 0.0519], ["S", 0.7042, 0.4951, 0.9925], ["S", 0.7043, 0.4955, 0.1111], ["W", 0.0377, 0.3289, 0.051], ["S", 0.7041, 0.9967, 0.9923], ["S", 0.7029, 0.9955, 0.1101], ["O", 0.0861, 0.8591, 0.5104], ["Ta", 0.3553, 0.5351, 0.7076], ["Ta", 0.3403, 0.3348, 0.6084], ["Nb", 0.3599, 0.2368, 0.4027], ["O", 0.4222, 0.5428, 0.7787], ["Ta", 0.3292, 0.7024, 0.3723], ["O", 0.1922, 0.7278, 0.3454], ["O", 0.0101, 0.1542, 0.3969], ["O", 0.4995, 0.3574, 0.4475], ["Nb", 0.665, 0.278, 0.344], ["O", 0.0431, 0.3321, 0.4553], ["O", 0.7876, 0.6193, 0.4646], ["O", 0.8019, 0.1384, 0.6237], ["Nb", 0.6502, 0.1184, 0.666], ["O", 0.6997, 0.5043, 0.7553], ["O", 0.2946, 0.9498, 0.78], ["O", 0.1507, 0.1177, 0.2318], ["O", 0.5083, 0.1677, 0.7115], ["O", 0.5098, 0.8376, 0.3474], ["Ta", 0.223, 0.455, 0.26], ["Ta", 0.3982, 0.3997, 0.8201], ["O", 0.3144, 0.6295, 0.6601], ["Nb", 0.3028, 0.1779, 0.2726], ["O", 0.8964, 0.8677, 0.7074], ["O", 0.358, 0.6106, 0.2243], ["O", 0.078, 0.2991, 0.3116], ["O", 0.5855, 0.8851, 0.2446], ["Ta", 0.4911, 0.1268, 0.5583], ["O", 0.8771, 0.7956, 0.3793], ["O", 0.8158, 0.0975, 0.291], ["Nb", 0.6959, 0.7003, 0.8605], ["Nb", 0.9745, 0.1252, 0.2479], ["O", 0.7184, 0.3878, 0.403], ["O", 0.9008, 0.6136, 0.5762], ["O", 0.2983, 0.4492, 0.5732], ["O", 0.4439, 0.2746, 0.7854], ["O", 0.3565, 0.9724, 0.522], ["Nb", 0.0718, 0.2494, 0.7605], ["Nb", 0.6578, 0.3179, 0.754], ["O", 0.3326, 0.3634, 0.2713], ["O", 0.5645, 0.6548, 0.6995], ["O", 0.0045, 0.4606, 0.3761], ["Nb", 0.9305, 0.7936, 0.4442], ["O", 0.205, 0.2999, 0.8228], ["O", 0.0879, 0.314, 0.2168], ["O", 0.8094, 0.4143, 0.3026], ["O", 0.0909, 0.5381, 0.2641], ["O", 0.1422, 0.1058, 0.7492], ["O", 0.5197, 0.5067, 0.8712], ["O", 0.6449, 0.4731, 0.5386], ["Nb", 0.0542, 0.9074, 0.335], ["O", 0.9177, 0.2084, 0.7915], ["Nb", 0.0582, 0.5196, 0.4639], ["O", 0.3805, 0.2091, 0.5721], ["O", 0.4302, 0.742, 0.5633], ["O", 0.3527, 0.8204, 0.4347], ["O", 0.1432, 0.1758, 0.6201], ["O", 0.5684, 0.1241, 0.287], ["O", 0.2827, 0.5429, 0.33], ["O", 0.2164, 0.9497, 0.284], ["O", 0.772, 0.304, 0.7078], ["Nb", 0.2681, 0.6271, 0.586], ["O", 0.7826, 0.6022, 0.665], ["Nb", 0.117, 0.3551, 0.3795], ["Nb", 0.2562, 0.9031, 0.4575], ["O", 0.1191, 0.9189, 0.4099], ["Nb", 0.9927, 0.2322, 0.607], ["O", 0.82, 0.6635, 0.8822], ["Ta", 0.0564, 0.0217, 0.6777], ["O", 0.1706, 0.4413, 0.7409], ["O", 0.8615, 0.0207, 0.2011], ["O", 0.1535, 0.5835, 0.5241], ["O", 0.5305, 0.4558, 0.6259], ["O", 0.4843, 0.2757, 0.345], ["O", 0.2203, 0.114, 0.3425], ["Nb", 0.6878, 0.4135, 0.4734], ["O", 0.0645, 0.6923, 0.4443], ["O", 0.9645, 0.9739, 0.2984], ["O", 0.7543, 0.8785, 0.8915], ["O", 0.8725, 0.4336, 0.486], ["O", 0.7356, 0.7358, 0.7905], ["O", 0.9788, 0.7203, 0.3046], ["O", 0.5107, 0.763, 0.8511], ["Ta", 0.9999, 0.5628, 0.3164], ["Nb", 0.628, 0.0001, 0.3052], ["O", 0.2891, 0.3587, 0.3915], ["O", 0.2275, 0.0142, 0.6797], ["Nb", 0.3182, 0.0876, 0.7437], ["O", 0.9895, 0.1865, 0.539], ["Ta", 0.7369, 0.6822, 0.7207], ["O", 0.2019, 0.1695, 0.4665], ["O", 0.9983, 0.1638, 0.6908], ["O", 0.2346, 0.5546, 0.4225], ["O", 0.3735, 0.0757, 0.4266], ["O", 0.3218, 0.3639, 0.6826], ["O", 0.9046, 0.9401, 0.4723], ["O", 0.6254, 0.9874, 0.7072], ["O", 0.1934, 0.7587, 0.6027], ["O", 0.4351, 0.1892, 0.2257], ["Nb", 0.0557, 0.7887, 0.5771], ["O", 0.6166, 0.2242, 0.5068], ["Nb", 0.0266, 0.1414, 0.4688], ["O", 0.7087, 0.2611, 0.8124], ["O", 0.6849, 0.1341, 0.369], ["O", 0.0104, 0.9013, 0.6169], ["O", 0.6652, 0.2974, 0.6097], ["O", 0.0597, 0.4143, 0.6144], ["Nb", 0.7087, 0.4813, 0.604], ["O", 0.5083, 0.028, 0.6141], ["H", 0.4397, 0.7054, 0.2279], ["H", 0.1928, 0.8847, 0.2563], ["H", 0.6624, 0.9143, 0.2202], ["H", 0.504, 0.1611, 0.2344], ["H", 0.47, 0.7642, 0.819], ["H", 0.833, 0.9176, 0.9147], ["H", 0.7829, 0.2346, 0.8106], ["H", 0.5556, 0.8582, 0.8639]]}, "definitions": "The barrier for holes is the channel's valence edge less the insulator's, and that for electrons is the insulator's conduction edge less the channel's. By our own rule, the glass's valence edge passes over one filled level for every 20 anions, which in oxides usually puts it 0.2 to 0.7 eV under the highest, and with nitrogen can put it further. Its conduction edge passes over up to as many empty levels that are spread over fewer than ten atoms.", "run_times": ["r²SCAN and HSE06 on the channel in our DFT code, 2 runs (3 to 12 atoms): 22 to 28 s each on 16 vCPUs (AMD EPYC, Intel Xeon).", "melt, quench and vibrations of the glass with PET-MAD, 6 runs (105 atoms): 2,056 to 2,418 s each on 4 vCPUs (AMD EPYC).", "r²SCAN relaxation of the glass in our DFT code, 6 runs (105 atoms): 276 to 615 s each on 16 vCPUs (AMD EPYC, Intel Xeon).", "levels of the glass in our DFT code, once with HSE06 and twice with dielectric-dependent PBE0, 6 runs (105 atoms): 325 to 649 s each on 16 vCPUs (AMD EPYC, Intel Xeon).", "melt and quench of the film with PET-MAD, 16 runs (117 atoms): 843 to 2,628 s each on 4 vCPUs (AMD EPYC, Intel Xeon).", "relaxation of the sheet on the film with PET-MAD and D3, 16 runs (153 atoms): 377 to 620 s each on 4 vCPUs (AMD EPYC).", "r²SCAN+rVV10 relaxation of the stack in our DFT code, 16 runs (153 atoms): 57 to 118 s each on 16 vCPUs (AMD EPYC)."]}